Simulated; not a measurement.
{"formula": "CaCu5Ga2", "space_group": "Immm", "property": "orbital make-up of the electronic states", "method": {"name": "r²SCAN, with Löwdin's projections of the states", "program": "our DFT code", "known_error": "In our tests on 61 crystals, our DFT code and VASP agreed within 0.05 eV on a centre and 1 point on a share nine times in ten, but another choice of orbitals often changes a share by 10 to 60% of itself, and typically moves a centre by 0.1 eV, or by 0.3 for an early metal's d and 0.7 for a metal's p."}, "notes": ["Our DFT code projects the states on free atoms' orbitals, made orthogonal by Löwdin's method, and our own script averages over energy, so counts and shares are approximate.", "A shell's centre is the mean energy of the middle 80% of its filled states, over all its element's atoms, and its marks are the means around their 10% and 90% points. Its count includes its share of the bonds, so a formally empty shell has one too.", "Energies are from the Fermi level, and states are counted down to −12 eV, or −17 for Ga 4s and Ga 4p. A shell may have gaps between its marks, so its centre is a mean and needn't be a level. Weight in a distant band can pull a mark far out, and the centre too.", "Densities of states are of both spins, and are converged to about 5%, except beside narrow peaks and in dips. Those at the Fermi level are averaged over about 0.1 eV, so beside a steep edge they take in its tail.", "The rest of the states lies in shells that aren't named, such as most elements' outer s, or in no orbital, as between the atoms. Most metals' empty p shells aren't projected on, so their neighbours' counts and shares take in part of that weight.", "The empty d shell of Ca is projected on for the shares, and not for the counts.", "The d shell of Ca is wide enough to take in part of the neighbours' states, so its weight at the Fermi level can be too high."], "structure": {"cell": {"a": 3.763, "b": 6.78, "c": 9.654}, "sites": [["Ca", "2a", 0, 0, 0], ["Cu", "2d", 0.5, 0, 0.5], ["Cu", "8l", 0, 0.1816, 0.3672], ["Ga", "4j", 0.5, 0, 0.2478]], "relaxed_in": "r²SCAN", "starting_structure": "a calculated one from the Alexandria database"}, "values": {"filled_shells": {"Cu 3d": {"electrons_per_atom": 9.8, "centre_eV": -3.12, "lower_mark_eV": -4.2, "upper_mark_eV": -2.2}, "Ga 4s": {"electrons_per_atom": 1.5, "centre_eV": -6.5, "lower_mark_eV": -8.9, "upper_mark_eV": -1.6}, "Ga 4p": {"electrons_per_atom": 2.8, "centre_eV": -2.84, "lower_mark_eV": -6.0, "upper_mark_eV": -0.4}}, "states_at_the_fermi_level_per_eV_per_atom": 0.39, "mean_states_per_eV_per_atom_in_ranges_from_the_fermi_level": {"−1.5 to 0 eV": 0.43, "−0.3 to 0 eV": 0.43, "0 to 0.3 eV": 0.34, "0 to 1.5 eV": 0.34}, "shares_at_the_fermi_level_percent": {"Ga 4p": 40, "Cu 3d": 18, "Ca 3d": 14, "Ga 4s": 4, "the rest": 23}, "states_at_the_fermi_level_per_eV_per_atom_of_its_element": {"Ca 3d": 0.44, "Cu 3d": 0.11, "Ga 4s": 0.067, "Ga 4p": 0.62}}, "ground_state": {"method": "r²SCAN", "program": "our DFT code", "energy_above_hull_meV_per_atom": 96, "magnetic_order": "none"}, "notes_on_the_results": {"notes": ["Within 1.5 eV of the Fermi level the density of states, per eV and atom and averaged over about 0.1 eV, is highest (0.48) at −0.95 eV. Within 1.5 eV of the Fermi level it is lowest (0.27) at the upper end of that range."]}, "run_times": {"this_property": ["Our DFT code, r²SCAN single point with density of states, 2 runs (8 atoms, 11×11×11 k-mesh, 20×20×20 k-mesh for the density of states): 55 s to 1.9 min each on 16 vCPUs.", "Of these, the runs added for the analysis of the shells (methods run: r²SCAN) used 30 vCPU-minutes.", "Of these, the runs added for the analysis of the Fermi level (methods run: r²SCAN) used 15 vCPU-minutes.", "A calculation may also rest on runs that weren't added for it."]}}